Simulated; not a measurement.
{"formula": "RbSbH2Br8", "space_group": "P-1", "property": "spin–orbit splittings at the band edges", "method": {"name": "r²SCAN with spin–orbit coupling", "program": "dft", "known_error": "In our tests on 11 semiconductors with no atom heavier than tellurium, r²SCAN's split-off energies were typically 5% under the measured ones (in Carrier and Wei, arXiv:cond-mat/0403409), while its gaps are usually too narrow, and its spin splittings have had only one test against measurement (Sakano et al., arXiv:1205.3005)."}, "notes": ["The bands, and so the gap, were made self-consistent with spin–orbit coupling, with no atom moved.", "The crystal has an inversion, which with time reversal keeps every level twofold, so no band's spins are split.", "Coordinates of k are in the reciprocal axes of the conventional cell.", "The remaining notes are on the crystal's structure and ground state.", "The gap of a halide in r²SCAN+rVV10 is typically 25 to 35% too narrow, by our tests."], "caution": "The crystal's structure or ground state is in some doubt; see the notes after the results.", "values": {"r²SCAN_gap_without_the_coupling_eV": 1.32, "r²SCAN_gap_with_the_coupling_eV": 1.32, "valence_top_at": "zone-boundary point k = (0, 0.5, 0)", "conduction_bottom_at": "zone-boundary point k = (0.5, 0.5, 0)", "valence_spin_splitting_meV": 0, "valence_spin_splitting_coefficient_α_eV_Å": 0, "conduction_spin_splitting_meV": 0, "conduction_spin_splitting_coefficient_α_eV_Å": 0}, "structure": {"cell": {"a": 6.52, "b": 6.586, "c": 9.385, "alpha": 76.48, "beta": 79.02, "gamma": 77.83}, "sites": [["Rb", "1a", 0, 0, 0], ["Sb", "1b", 0, 0, 0.5], ["H", "2i", 0.4541, 0.7169, 0.2709], ["Br", "2i", 0.1641, 0.221, 0.2538], ["Br", "2i", 0.0904, 0.2516, 0.6418], ["Br", "2i", 0.3616, 0.7591, 0.5237], ["Br", "2i", 0.5156, 0.6945, 0.1177]], "relaxed_in": "r²SCAN+rVV10", "starting_structure": "a calculated one from the Alexandria database"}, "ground_state": {"method": "r²SCAN+rVV10", "program": "dft", "energy_above_hull_meV_per_atom": 35, "magnetic_order": "none"}, "notes_on_the_results": {"notes": ["Without the coupling, neither edge is a threefold level that lies clear of the other bands, so no split-off energy is given.", "The remaining notes are on the crystal's structure and ground state.", "The crystal's relaxation moved far from the starting structure."]}, "run_times": {"this_property": ["r²SCAN single point (12 atoms, 32 k-points): 12 s on 4 vCPUs (Intel Xeon).", "r²SCAN single point (12 atoms, 120 k-points): 24 s on 16 vCPUs (Intel Xeon).", "r²SCAN single point with band energies, 2 runs (12 atoms, 32 k-points): 6 s (bands at 36 k-points) and 28 s (bands at 113 k-points) on 16 vCPUs (Intel Xeon).", "r²SCAN+SOC single point with band energies (12 atoms, 32 k-points, with a search for the band edges over many further k-points): 22 s on 16 vCPUs (Intel Xeon).", "Together these used 22 vCPU-minutes."]}}